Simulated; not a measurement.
{"formula": "C6H4CuN2O10", "space_group": "C2/c", "property": "refractive index and optical absorption", "method": {"name": "r²SCAN+rVV10 by independent particles, moved to HSE06's gap, without excitons, local fields, phonons or spin–orbit coupling", "program": "dft", "known_error": "We have no test on magnets, and in our tests on 54 other crystals with direct gaps over 1.2 eV, it missed the refractive index measured below the gap by 3% on average."}, "notes": ["The onsets share the error of HSE06's gap. In our tests on nine magnetic oxides of copper, HSE06's gap was always wider than the measured one, by 1.4 eV on average.", "Coordinates of k are in the reciprocal axes of the conventional cell.", "The remaining notes are on the crystal's structure and ground state.", "Without a U, the gap in r²SCAN+rVV10 of a compound with moments on an open d shell can be several times too narrow.", "r²SCAN+rVV10 can choose the wrong magnetic order, or give one to a crystal that really has none."], "caution": "Some of these results are doubtful; see the notes after them.", "values": {"refractive_index_at_long_wavelengths": 1.87, "electronic_permittivity": 3.49, "refractive_index_at_589_nm": 1.94, "refractive_index_at_589_nm_by_polarisation": {"along b": 1.67, "at 17° from c": 1.86, "at 46° from a": 2.25}, "birefringence_at_long_wavelengths": 0.501, "birefringence_at_589_nm": 0.573, "abbe_number": 14, "onset_of_direct_absorption_at_1_per_μm_eV": 3.05, "onset_above_band_gap_eV": 0.08, "onset_of_direct_absorption_at_10_per_μm_eV": 4.02, "direct_absorption_at_589_nm_per_μm": 0, "efficiency_of_an_ideal_solar_cell_0.5_μm_thick_by_direct_absorption_percent": 3.0}, "structure": {"cell": {"a": 16.234, "b": 6.501, "c": 9.513, "beta": 118.61}, "sites": [["Cu", "4e", 0, -0.0076, 0.25], ["C", "8f", 0.1527, 0.228, 0.4634], ["C", "8f", 0.1882, 0.1489, 0.3499], ["C", "8f", 0.2165, 0.3217, 0.6076], ["O", "8f", 0.0571, 0.227, 0.9112], ["O", "8f", 0.0682, 0.196, 0.4219], ["O", "8f", 0.1077, 0.4631, 0.6695], ["O", "8f", 0.1294, 0.0592, 0.2279], ["O", "8f", 0.2401, 0.3559, 0.8624], ["N", "8f", 0.186, 0.3832, 0.7197], ["H", "8f", 0.0088, 0.3176, 0.9095], ["H", "8f", 0.0926, 0.1774, 0.0212]], "relaxed_in": "r²SCAN+rVV10", "starting_structure": "a measured one from the Crystallography Open Database"}, "ground_state": {"method": "r²SCAN+rVV10", "program": "dft", "energy_above_hull_meV_per_atom": 464, "magnetic_order": "ferromagnetic", "kind_of_order_is_decided_in_this_method": false}, "notes_on_the_results": {"notes": ["Every transition is moved up by 1.84 eV, which makes the least direct gap 3.00 eV, as in HSE06. The band gap in HSE06 is 2.97 eV, and without phonons nothing is absorbed between the two.", "The transition across r²SCAN+rVV10's least direct gap, at the zone-boundary point k = (1, 0, 0), is forbidden or nearly so: its Kane energy 2|p|²/m is under 0.01 eV. The first transition at that point whose mean Kane energy is 1 eV or more lies 1.42 eV higher.", "Some polarisation reaches 1 per μm at 3.04 eV, but from 3.48 to 3.72 eV none does, and only at 3.80 eV do they all. The first polarisation lies nearly perpendicular to the bc plane and the last at 8° from c, 88° apart. In between, the strongest absorption falls back to 0.82 per μm, at 3.68 eV.", "Up to 10 eV, the mean ε₂, smoothed by 0.1 eV, has 6 peaks, of which the lowest in energy and the most prominent are 0.48 at 3.2 eV, 6.5 at 4.6 eV, 2.6 at 6.4 eV and 4.2 at 7.6 eV.", "Sunlight (AM1.5G) offers 2.0 mA/cm² above the band gap of 2.97 eV, of which a film 500 nm thick on a mirror, with no reflection at its front, absorbs 1.2. With only the radiative loss of a perfect absorber with that gap, a film's efficiency would be 3.0%. That is as uncertain as the absorption near the edge.", "The shift exceeds the gap that it corrects, so the strength of the absorption near the edge is uncertain. Where that absorption is strong, the index is uncertain too, even at long wavelengths. In a magnet one shift for all transitions is crude, and those within an ion's own shell, which colour many such crystals, are missing. Local fields would lower the index and the absorption most for light polarised perpendicular to its chains.", "A weaker band lies below the main absorption, and the onset at 1 per μm may be either's.", "The remaining notes are on the crystal's structure and ground state.", "Its volume ends 6% smaller than in the measured structure from which it began. The calculation leaves out thermal and zero-point expansion.", "The magnetic order is undecided, since the lowest states are too close to rank with confidence."]}, "run_times": {"this_property": ["HSE06 single point with band energies (46 atoms, 30 k-points, bands at 5 k-points, spin-polarised): 2.0 min on 16 vCPUs (AMD EPYC).", "r²SCAN+rVV10 single point with independent-particle optics (46 atoms, 100 k-points, 227 bands, k·p interpolation between the k-points, spin-polarised): 1.7 min on 16 vCPUs (AMD EPYC).", "r²SCAN+rVV10 single point with independent-particle optics (46 atoms, 100 k-points, 1 k-point for the optics, 55 empty bands, spin-polarised): 85 s on 16 vCPUs (AMD EPYC).", "Together these used 83 vCPU-minutes."]}}